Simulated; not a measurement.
{"formula": "FeP4", "space_group": "P2_1/c", "property": "refractive index and optical absorption", "method": {"name": "r²SCAN by independent particles, moved to HSE06's gap, without excitons, local fields, phonons or spin–orbit coupling", "program": "dft", "known_error": "In our tests on 54 crystals with direct gaps over 1.2 eV, it missed the refractive index measured below the gap by 3% on average, while Abbe numbers were about a quarter too high, and absorption near the edge was often only half the measured."}, "notes": ["The onsets share the error of HSE06's gap. In our tests on eight compounds of Cr, Fe, Co or Ni without moments, HSE06's gap was always wider than the measured one, by 0.5 to 2.3 eV, about as much as it lay above plain r²SCAN's.", "Coordinates of k are in the reciprocal axes of the conventional cell.", "The remaining notes are on the crystal's structure and ground state.", "A real form can lie above another if it is made at high pressure or temperature. DFT can also misrank two forms, as r²SCAN puts rutile above anatase, and hcp Co above bcc.", "r²SCAN puts the magnetic metals Cr, Fe and Co too low in energy beside many of their compounds, so one that has been made can seem unstable, most of all where that element is among its competing phases.", "The gap in r²SCAN is typically 20 to 30% too narrow, by our tests."], "caution": "Some of these results are doubtful; see the notes after them.", "values": {"refractive_index_at_long_wavelengths": 3.68, "electronic_permittivity": 13.5, "refractive_index_at_589_nm": 4.19, "refractive_index_at_589_nm_by_polarisation": {"nearly perpendicular to the bc plane": 4.15, "at 7° from c": 4.19, "along b": 4.22}, "birefringence_at_long_wavelengths": 0.065, "birefringence_at_589_nm": 0.073, "abbe_number": null, "onset_of_direct_absorption_at_1_per_μm_eV": 2.31, "onset_above_band_gap_eV": 0.26, "onset_of_direct_absorption_at_10_per_μm_eV": 2.63, "direct_absorption_at_589_nm_per_μm": 0, "efficiency_of_an_ideal_solar_cell_0.5_μm_thick_by_direct_absorption_percent": 15.1}, "structure": {"cell": {"a": 4.615, "b": 13.641, "c": 6.997, "beta": 101.57}, "sites": [["Fe", "2a", 0, 0, 0], ["Fe", "4e", 0.1426, 0.1695, 0.3812], ["P", "4e", 0.0725, 0.7249, 0.8644], ["P", "4e", 0.1961, 0.5535, 0.2506], ["P", "4e", 0.2636, 0.6129, 0.6953], ["P", "4e", 0.3455, 0.1072, 0.1465], ["P", "4e", 0.3686, 0.056, 0.5706], ["P", "4e", 0.4927, 0.2195, 0.9686]], "relaxed_in": "r²SCAN", "starting_structure": "a calculated one from the Materials Project"}, "ground_state": {"method": "r²SCAN", "program": "dft", "energy_above_hull_meV_per_atom": 6, "magnetic_order": "none"}, "notes_on_the_results": {"notes": ["Every transition is moved up by 0.89 eV, which makes the least direct gap 2.15 eV, as in HSE06. The band gap in HSE06 is 2.04 eV, and without phonons nothing is absorbed between the two.", "The transition across r²SCAN's least direct gap, at a point near k = (0.22, 0, −0.32), is weak: its Kane energy 2|p|²/m is 0.12 eV, as a mean over polarisations. The first transition at that point whose mean Kane energy is 1 eV or more lies 1.40 eV higher.", "Some polarisation reaches 1 per μm at 2.23 eV, and at 2.41 eV all of them do, a spread of 0.18 eV. The first polarisation lies perpendicular to the ab plane and the last nearly perpendicular to the bc plane, 80° apart.", "Up to 9 eV, the mean ε₂, smoothed, has a peak of 22 at 5.0 eV.", "The mean index rises by 0.6150 from 656 to 486 nm, for an Abbe number of 5.2, which doesn't count, since the crystal absorbs at or near those wavelengths.", "Sunlight (AM1.5G) offers 13.6 mA/cm² above the band gap of 2.04 eV, of which a film 500 nm thick on a mirror, with no reflection at its front, absorbs 9.5 by direct transitions. With only the radiative loss of a perfect absorber with that gap, a film's efficiency would be 15.1%.", "If this gap lies between the filled and the empty d levels of Fe, HSE06 may overstate it, since in pyrite it sets such levels over 1 eV farther apart than GW does (Zhang and Jiang, 2021, Front. Chem. 9, 747972). The onsets would then be too high, and the index too low.", "The remaining notes are on the crystal's structure and ground state.", "The crystal lies 6 meV per atom above another structure of this formula, a measured one (COD 1539808) in space group C2/c."]}, "run_times": {"this_property": ["HSE06 single point with band energies (30 atoms, 36 k-points, bands at 7 k-points): 47 s on 32 vCPUs (AMD EPYC).", "r²SCAN single point with independent-particle optics, 2 runs (30 atoms, 48 k-points): 12 s (1 k-point for the optics, 69 empty bands) and 4.7 min (122 empty bands) on 16 vCPUs (AMD EPYC).", "Together these used 1.7 vCPU-hours."]}}